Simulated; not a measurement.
{"series": "Crystals of M(py)Cl3 (py is c1ccncc1)", "what_changes": "the metal M, or the crystal's form", "about": "These values are gathered from the members' own records, and the series may have further members that aren't given here. A pair of members is compared in the methods that have both. The methods disagree on it if two put it in opposite orders, each by more than any stated margin, and it's otherwise too close to tell if one is within that margin. Signs are counted likewise. A percentage is null where the mean size is within the margin. Agreement between methods doesn't show that they're right.", "quantities": [{"quantity": "the static energy of sublimation, in kJ/mol", "methods_and_checks": ["Plane-wave PAW DFT in VASP 6.6.1, at 520 eV, without spin–orbit coupling. rev-vdW-DF2 relaxed the crystal, with its cell and in its starting symmetry unless a mode at Γ proved clearly unstable, and the free molecule. r²SCAN-D4, r²SCAN+rVV10 and, in all but the dearest crystals, PBE0-D4 are single points on those structures. The compound is taken to stay this crystal and to evaporate whole: melting, other crystal forms, the loss of a ligand and decomposition weren't calculated, so a value doesn't show that it can be sublimed. In a check against measurements, rev-vdW-DF2 met our marks for enthalpies and temperatures, but missed our mark for changes between like compounds. They're mostly halides, carbonyls, cyclopentadienyls and β-diketonates, with no amide or alkoxide. Some vibrations, single points and gases' shapes were redone after its first scores. On 69 measured crystals the enthalpy's mean error was 13% in rev-vdW-DF2, 13% in r²SCAN-D4, 19% in r²SCAN+rVV10 and 11% in PBE0-D4, with biases of +8%, +3%, +17% and +3%. Part of that is the measurements', as two of one compound differ by 13% on average, in the 39 that have several. In rev-vdW-DF2 the change between 92 like pairs was off by 14 kJ/mol (81% of its mean size), with the right sign in 40 of the 53 changes of 10 kJ/mol or more. On 29, the kelvins at which a measured pressure is reached were off by 8%, 12%, 8% and 12%, in that order of methods, and the pressures by a mean 1.0, 1.6, 1.0 and 1.7 powers of ten. For the 16 metal-organics, hypothetical packings included, log10 of the calculated pressure over the measured one averaged +1.2, +1.9, +0.1 and +2.4, and 9 M(acac)3's entropies of sublimation were 12 to 20% too high, which r²SCAN+rVV10's high enthalpies offset. Hypothetical packings were off by 24% in 25 enthalpies and 15% in 6 temperatures, in rev-vdW-DF2. The worst temperature, ZrBr4's, was off by -44%."], "members": [{"member": "Al(py)Cl3 in P2_1/c, hypothetical, packed as its analogue in COD 4330861", "rev-vdW-DF2": 115.5, "r²SCAN-D4": 109.4, "r²SCAN+rVV10": 117.0, "PBE0-D4": 114.6}, {"member": "Ga(py)Cl3 in P2_1/c, COD 4330861", "rev-vdW-DF2": 114.0, "r²SCAN-D4": 112.2, "r²SCAN+rVV10": 118.2, "PBE0-D4": 120.0}], "agreement": {"margin": 2.0, "all methods": {"on_each_member's_sign": {"agree": 2, "disagree": 0}, "on_each_pair's_order": {"agree": 0, "disagree": 0, "too_close_to_tell": 1}}, "r²SCAN-D4 against rev-vdW-DF2": {"on_each_member's_sign": {"agree": 2, "disagree": 0}, "on_each_pair's_order": {"agree": 0, "disagree": 0, "too_close_to_tell": 1}, "mean_difference": -3.95, "mean_absolute_difference_as_percent_of_the_mean_size": 3.4, "mean_absolute_difference_in_changes_between_members_as_percent_of_their_mean_size": null}, "r²SCAN+rVV10 against rev-vdW-DF2": {"on_each_member's_sign": {"agree": 2, "disagree": 0}, "on_each_pair's_order": {"agree": 0, "disagree": 0, "too_close_to_tell": 1}, "mean_difference": 2.85, "mean_absolute_difference_as_percent_of_the_mean_size": 2.5, "mean_absolute_difference_in_changes_between_members_as_percent_of_their_mean_size": null}, "PBE0-D4 against rev-vdW-DF2": {"on_each_member's_sign": {"agree": 2, "disagree": 0}, "on_each_pair's_order": {"agree": 0, "disagree": 0, "too_close_to_tell": 1}, "mean_difference": 2.55, "mean_absolute_difference_as_percent_of_the_mean_size": 3.0, "mean_absolute_difference_in_changes_between_members_as_percent_of_their_mean_size": null}}}]}